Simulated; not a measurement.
{"formula": "Ca2Ta2O7", "space_group": "C2/m", "property": "point defect", "of": {"defect": "interstitial Ca"}, "method": {"name": "r²SCAN supercell at one k-point, searched from several starting structures in PBEsol, relaxed in VASP, given its energies by single points in our DFT code, corrected for its size, and set against HSE06's band edges", "program": "VASP 6.6.1 for the supercells' structures, with our DFT code for their energies, our DFT code for the band edges and the permittivity, and pydefect 0.10.1 for the correction", "known_error": "This sort of defect wasn't checked systematically, but donors' levels deeper than 0.1 eV were 0.4 eV from measured ones on average, and anion vacancies' 0.6 eV; formation energies were 0.5 eV off for Schottky and Frenkel pairs, nearly all in halides, and a like calculation of neutral oxygen vacancies was 0.8 eV off. All those tests but the oxygen vacancies' had VASP's energies for the supercells, and not our DFT code's. The cells weren't relaxed again in our DFT code, which would usually change the energies only slightly. A capture's relaxation and emission peak are more sensitive to that."}, "notes": ["Charges from +2 to 0 were calculated, in a supercell of 66 atoms whose images lie 9.7 Å apart. There, at one mean-value k-point, away from Γ, VASP relaxed seven defect structures with PBEsol, and then, with r²SCAN, the best at each charge that the defect held. A relaxation stops, often at its first step in the second functional, once it is predicted to gain under 4 meV more in the first or 8 meV in the second, and that gain is counted. One that runs out of steps may have up to 50 meV left. The size correction (after Kumagai and Oba) uses a static permittivity of 6.7 to 14.2 by axis.", "The remaining notes are on the crystal's structure and ground state.", "In a wide-gap oxide of Ti, V, Nb, Ta, Mo or W, the gap in r²SCAN is typically 0 to 15% below the measured edge of absorption, by our tests."], "caution": "Some of these results are doubtful; see the notes after them.", "structure": {"cell": {"a": 6.709, "b": 9.698, "c": 5.514, "beta": 100.68}, "sites": [["Ca", "4g", 0, 0.3122, 0], ["Ta", "4i", 0.255, 0, 0.3906], ["O", "2c", 0, 0, 0.5], ["O", "4i", 0.4345, 0, 0.707], ["O", "8j", 0.2265, 0.1588, 0.2055]], "relaxed_in": "r²SCAN", "starting_structure": "a calculated one from the Alexandria database"}, "values": {"host_band_gap_eV": 6.25, "stable_charges": [2, 1, 0], "further_charges_may_be_stable": true, "transition_levels": [{"charges": "+2/+1", "above_valence_band_eV": 4.83, "below_conduction_band_eV": 1.42}, {"charges": "+1/0", "above_valence_band_eV": 5.07, "below_conduction_band_eV": 1.18}], "formation_energy_with_fermi_level_at_valence_band_top_eV": {"+2": -6.61, "+1": -1.77, "0": 3.3}, "formation_energy_with_fermi_level_in_mid_gap_eV": -0.36, "growth_for_these_energies": {"favours_the_defect": "most", "chemical_potentials_from_elements_at_0_K_eV": {"Ca": -2.35}, "in_equilibrium_with": ["the phases into which the crystal would decompose, in its place", "elemental Ta", "solid Ca₅Ta₄O₁₅ (structure by analogy)", "solid CaTa₂O₆ from the Materials Project"]}, "opposite_growth": {"chemical_potentials_from_elements_at_0_K_eV": {"Ca": -5.79}, "in_equilibrium_with": ["the phases into which the crystal would decompose, in its place", "O₂ gas at 1000 K and 1 bar", "solid Ca₅Ta₄O₁₅ (structure by analogy)", "solid CaTa₂O₆ from the Materials Project"], "adds_to_formation_energy_eV": 3.44}, "unpaired_electrons": {"+2": 0, "+1": 1, "0": 0}, "capture_of_a_carrier": {"charge_before": 1, "captures": "hole", "zero_phonon_line_eV": 4.83, "relaxation_energy_eV": null, "mean_phonon_energy_meV": null, "huang_rhys_factor": null, "classical_barrier_to_nonradiative_capture_eV": null, "emission_peak_if_radiative_eV": null, "emission_width_at_300_K_eV": null}}, "ground_state": {"method": "r²SCAN", "program": "our DFT code", "energy_above_hull_meV_per_atom": 58, "magnetic_order": "none"}, "notes_on_the_results": {"notes": ["Aligned by the mean electrostatic potential, HSE06's valence-band top lies 0.72 eV below r²SCAN's, and its conduction-band bottom 0.41 eV above r²SCAN's, whose gap is 5.12 eV with the supercell's settings. These values leave out spin–orbit coupling, which narrows the ground state's gap by 0.05 eV. Unless it is said below, a deep level stays put while those edges move, so its depth changes by that edge's shift.", "The formation energies and levels are from single points in our DFT code with r²SCAN, at the same k-point, on the structures that VASP relaxed: the perfect cell's and the defect's at charges of +2, +1 and 0. The elements' energies are our DFT code's too, as the chemical potentials are. The structures, the spins, the orbitals that decide which states count and the relaxation that follows a capture are VASP's. So are r²SCAN's own gap and band edges above, and the energy by which the perfect crystal traps a carrier, which therefore compares only roughly with the energies here.", "At a charge of +2, it has 5 O at 2.28 to 2.33 Å. At a charge of +1, with one unpaired electron and 53% of the atoms' spin on one Ta, it has 5 O at 2.29 to 2.34 Å. At a charge of 0, it has 5 O at 2.27 to 2.37 Å.", "These energies put the crystal 49 meV per atom above its competing phases of other formulas, so it is taken as level with them, which narrows the chemical potentials' range or fixes them. From its element at 0 K, whatever else that would form, it costs 2.35 eV less.", "At a charge of +1 the defect can capture a hole from the valence-band top, which frees 4.83 eV. The energy that the atoms then give to phonons is too sensitive to the small forces that were left on the initial structure, so it isn't given, and nor is what follows from it. Any error in HSE06's gap passes into these energies. The hole is taken from its band's edge, though by this method it first traps itself in this crystal, by 0.75 eV, which would lower the zero-phonon line by as much.", "No run was made at a negative charge, since the search stops where PBEsol shows no level of the defect's own for more electrons, so such a state isn't ruled out.", "O₂ is taken as no richer than at 1000 K and 1 bar, and all else is at 0 K. With the Fermi level less than 3.30 eV above the valence-band top its energy is below zero, so it would form until it had pushed the Fermi level back.", "The charge +1 is stable by only 0.12 eV, which is within this method's error, so it may not be stable at all. Only its likeliest places were calculated, so a lower one may have been missed. Only the nearest neighbours are listed, so longer bonds may be left out. In such a compound of Ta, HSE06's gap may be too wide as well as too narrow, and the levels' depths err with it. The edges' error also passes into the formation energies of charged states, and of those with a shallow or localised carrier.", "The remaining notes are on the crystal's structure and ground state.", "The crystal lies 58 meV per atom above another structure of this formula, one built by analogy with a form of Ca₂Nb₂O₇, in space group P2_1.", "Another structure of this formula, a measured one (COD 1001177) in space group Fd-3m, lies 42 meV per atom below the crystal."]}, "run_times": {"this_property": ["Our DFT code, r²SCAN single point (11 atoms, 60 k-points): 6 s on 4 vCPUs (AMD EPYC).", "Our DFT code, HSE06 single point with band energies (11 atoms, 30 k-points, bands at 7 k-points): 57 s on 16 vCPUs (AMD EPYC).", "Our DFT code, r²SCAN single point with band energies (11 atoms, 135 k-points, bands at 4 k-points): 7 s on 4 vCPUs (AMD EPYC).", "Our DFT code, r²SCAN DFPT Γ-point phonons, permittivity and Born charges with their ground state (11 atoms, 60 k-points, further k-points of its own for the field's response): 20 s on 16 vCPUs (AMD EPYC).", "pydefect, finite-size charge corrections, 9 runs: 2 to 4 s each on 4 vCPUs, summing to 26 s.", "Our DFT code, r²SCAN single point, 4 runs (1 k-point): from 39 s (66 atoms) to 1.7 min (67 atoms, spin-polarised, charged cell) on 4 vCPUs (Intel Xeon), summing to 4.1 min.", "Its runs, timed or not, include those on the perfect crystal, and any on an element, but not those behind its hull of competing phases."]}}